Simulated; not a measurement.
{"formula": "PtAuTeO6", "space_group": "C2/c", "property": "band gap and magnetic moments under pressure", "method": {"name": "r²SCAN, from cells of slightly less and more volume with the shape and atoms relaxed, at 0 K", "program": "dft", "known_error": "In our tests of r²SCAN on nine mostly stiff crystals without moments, the gap's dE/d ln V was on average 1.0 eV from the measured one and its dE/dP 7 meV per GPa, though a soft crystal's error per GPa can be many times that, and those tests say nothing of a magnet's slopes."}, "notes": ["The slopes leave out spin–orbit coupling, which can change them.", "The remaining notes are on the crystal's structure and ground state.", "r²SCAN can choose the wrong magnetic order, or give one to a crystal that really has none."], "caution": "The crystal's structure or ground state is in some doubt; see the notes after the results.", "values": {"gap_slope_with_pressure_meV_per_GPa": 16.9, "gap_slope_with_log_volume_eV": -1.75, "least_direct_gap_slope_with_log_volume_eV": -1.85, "log_moment_slope_with_log_volume": -0.21, "hydrostatic_bulk_modulus_GPa": 104}, "structure": {"cell": {"a": 5.119, "b": 9.277, "c": 9.695, "beta": 94.05}, "sites": [["Pt", "4e", 0, 0.3737, 0.25], ["Au", "4a", 0, 0, 0], ["Te", "4e", 0, 0.7033, 0.25], ["O", "8f", 0.1548, 0.4595, 0.8604], ["O", "8f", 0.1891, 0.1474, 0.8648], ["O", "8f", 0.2005, 0.2214, 0.3566]], "relaxed_in": "r²SCAN", "starting_structure": "a calculated one from the Alexandria database"}, "ground_state": {"method": "r²SCAN", "program": "dft", "energy_above_hull_meV_per_atom": 57, "band_gap_eV": 0.58, "band_gap_with_spin_orbit_eV": 0.56, "magnetic_order": "antiferromagnetic", "kind_of_order_is_decided_in_this_method": false}, "notes_on_the_results": {"notes": ["With 2% less and more volume (steps of 0.02 in ln V), and the shape and atoms relaxed, in the same magnetic order, the pressure changes by +2.19 and −1.96 GPa, which is a bulk modulus of 104 GPa. Each 1% of volume changes a by 0.09%, b by 0.18% and c by 0.75%, and the angles too.", "The r²SCAN gap changes by +32 meV when squeezed and by −38 meV when stretched, so dE/d ln V is −1.75 eV and dE/dP is 16.9 meV per GPa.", "The least direct gap changes by +34 meV when squeezed and by −40 meV when stretched, so its dE/d ln V is −1.85 eV and its dE/dP is 17.8 meV per GPa.", "The integral of the spin density's size, which is 0.10 μB per atom, changes by +0.38% when squeezed and by −0.47% when stretched, so d ln m/d ln V is −0.21.", "The remaining notes are on the crystal's structure and ground state.", "The crystal's relaxation began in space group P-31c with 18 atoms in the primitive cell, and didn't keep that symmetry.", "The magnetic order is undecided, since the states that were compared may fill their orbitals differently.", "Against the structure on which the magnetic orders were first compared, the lowest one's relaxation strains the crystal by up to 4.4% and shifts atoms by up to 0.39 Å.", "The ground state's band edges weren't searched for again with spin–orbit coupling, so its gap with that may be too wide.", "Without a U, the gap in r²SCAN of a compound with moments on an open d shell can be several times too narrow."]}, "run_times": {"this_property": ["r²SCAN relaxation in a fixed cell, 7 runs (36 atoms, 90 k-points, spin-polarised): from 62 s (3 steps) to 2.2 min (6 steps) on 16 vCPUs (AMD EPYC), summing to 11 min.", "r²SCAN single point with band energies, 3 runs (36 atoms, 90 k-points, bands at 59 k-points, spin-polarised): 42 to 72 s each on 16 vCPUs (AMD EPYC), summing to 2.9 min.", "Together these used 3.7 vCPU-hours."]}}